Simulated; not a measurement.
{"title": "Selective deposition: binding and first reactions of Ru(EtCp)₂ [bis(ethylcyclopentadienyl)ruthenium] on amorphous Al₂O₃ with 7.2 OH per nm²", "notation": "A star marks what is bound to the surface. EtCp is ethylcyclopentadienyl.", "series": [{"series": "Selective deposition: Ru(EtCp)₂ [bis(ethylcyclopentadienyl)ruthenium] on each surface", "what_changes": "the surface"}, {"series": "Selective deposition: each precursor on amorphous Al₂O₃ with 7.2 OH per nm²", "what_changes": "the precursor"}], "method": {"slab": "The slab was cut from a glass that the learned potential PET-MAD-S 1.6 quenched from the melt, and that r²SCAN+rVV10 relaxed to zero stress. Its lower part is held, and carries three split water molecules. That potential placed the water, and annealed the slab, and r²SCAN+rVV10 then chose among several forms. For this record DFT relaxed all but the 52 held atoms of the slab's 111 (Al₃₆H₁₄O₆₁), in a periodic cell of 10.36 by 10.70 Å at 90° (1.11 nm²) that is 35 Å high.", "dft": "Plane-wave PAW DFT, with a cutoff of 540 eV (around which the plane waves fade out), the Γ point alone, Gaussian smearing of 0.01 eV and a dipole correction. Each gas is one molecule in a box, at the same cutoff. Structures were converged on r²SCAN+rVV10's own forces, to 0.03 eV/Å unless a doubt says otherwise, by our optimiser, in which a learned potential only chooses the next point. Each energy is then a single point with a search for lower electronic states, magnetic ones included. The values in HSE06-D3(BJ), optB88-vdW, rev-vdW-DF2 and ωB97M-V are such single points on r²SCAN+rVV10's structures, and not those methods' own minima or saddles.", "search_for_poses": "Poses of the whole molecule were proposed by the learned potential PET-MAD-S 1.6.0 and another learned potential, from 240 starts and by brief heating. DFT relaxed 7 of the lowest. The bound state is the lowest that stayed whole, of those and of the reactions' own starts, and a lower one may exist.", "search_for_reactions": "The sorts of reaction were chosen by rule, from the molecule's groups and the face's sites. Each was searched with the potential PET-MAD (PET-MAD-S 1.6, learned from r²SCAN without spin), with D3(BJ) added, from many docked starts at a few sites of each kind and from the lowest poses, by climbing from half-made bonds and by driving them. A second search with a learned potential proposed further paths. DFT followed the likeliest paths of the likeliest sorts, going by their tops and by how firmly their products are held. A product is its own path's, and a lower one may lie at another site. A saddle has a negative curvature in DFT, and was followed down on both sides. No barrier was searched for between the gas, the bound state and a path's own start. A lower path, or another reaction altogether, may exist.", "warnings": "The optimiser's points go through the program's interface for dynamics, which can warn of a trajectory's energy whenever the search jumps to an unrelated structure. A real change of electronic state at a given structure shows against its single point, and is then listed as a doubt.", "states": "All of these are r²SCAN+rVV10's, unless a key names another method. An atom's number is its place in the cell, and a bonded neighbour is any atom within about 1.3 times the sum of the covalent radii, which at a saddle can be a mere contact. Energies count from the surface before the step, with any arriving gas far away. An imaginary wavenumber is from DFT's curvature along a direction that the optimiser's model gave, so its size is a lower limit. A slab's gap and edges are those of the whole thin slab at its k-points, surface states and underside included, so they aren't the material's own. Where a molecule has no bound empty level, its LUMO is a state of its box. The dipole is the whole cell's, and is positive where its positive end is on top. Lists of vibrations hold the other atoms still, and so can give a smaller imaginary one. Positions are those of the molecule and the atoms that hold it, with the vacuum along +z."}, "known_errors": ["This method's transition states missed our check against measurements: r²SCAN+rVV10 put 18 of 19, mostly of small molecules on silicon and metals, lower against the gas than experiments do, and was off by 0.38 eV on average (76% of their mean size, or 3.7 decades in a rate at 250 °C), and rev-vdW-DF2 by 0.30 eV (59%). A second check judged r²SCAN+rVV10's mean errors by pass marks that we fixed beforehand. Its measurements are mostly of small molecules, and its desorptions mostly of weakly bound ones, near 200 K. The 55 free-energy barriers to desorption from metals were 22% off, mostly too high, which passes, but is no better than guessing one value for all (rev-vdW-DF2 was 30% off, mostly too low, and misses). Without Au and Ag r²SCAN+rVV10's error is 32%, which would miss. The 31 on bare oxides and graphite were 18% off, which passes (rev-vdW-DF2 was 29% off, and misses). The 20 prefactors of desorption were 1.5 decades off, mostly too high, which only just passes, but is no better than guessing one value for all. The 16 free-energy barriers to a first reaction on metals were 26% off, mostly too low, which misses (rev-vdW-DF2 was 26% off, mostly too low, and misses). The 14 free-energy barriers to a layer's decomposition on metals were 51% off, mostly too high, which misses, and is no better than guessing one value for all (rev-vdW-DF2 was 50% off, and misses). The worst was four times too high, in a perfect layer that left its fragments no free site, and 3 more layers gave no value. The 10 chances that a precursor reacts at a collision were 4.2 decades off, too high in 8, which misses, and is no better than guessing one value for all (rev-vdW-DF2 was 4.0 decades off, too high in 8, and misses). About half of those references are our estimates from the dose that saturates a face, whereas the calculation is for its best site. The 12 chances that H₂ or CH₄ reacts at a collision with a metal were 1.6 decades off, too high in 12, which passes (rev-vdW-DF2 was 1.0 decades off, too high in 10, and passes). The 43 full layers' densities were 27% off, which misses. On metals the outcome was right for 42 of 43 molecules that react on heating, and 18 of 27 that leave whole, which misses. Another 5 of its slowest cases hadn't ended. No rate was checked for a precursor of Mo, Ru or Hf, on a native oxide, or for any precursor on a layer.", "In r²SCAN+rVV10, 39 bound states moved by 0.02 eV on average (1% of the binding), and by 0.2 eV at most. The tops of 34 fastest reactions moved by 0.11 eV (11% of the barrier): four were lower by 0.1 to 0.5 eV, and three were higher, the worst by 0.8 and 1.2 eV. Once a slower reaction's top fell by 0.5 eV, which made it the fastest. Both searches share their potentials and their rules for sites, so they can miss the same path.", "Outside the rates, energies are electronic ones, extrapolated to no smearing, with no zero-point, thermal or entropy terms and no spin–orbit coupling. They hold for this slab and coverage, and the slab's size wasn't varied for this case.", "The face is one ideal slab, without steps, defects or impurities other than any that its description names, and it carries one such molecule in each cell.", "These are calculated steps on ideal slabs, and no forecast of whether or where a film grows, even where the methods agree. A rule that we built on such steps called 22 of 50 published cases of selective deposition rightly (44%), where always saying “no selectivity” gets 25.", "The Al₂O₃ slab isn't in its lowest form. The values here count from the slab as it was prepared, unless they say otherwise."], "doubts": ["This is one patch of 1.1 nm² of one glass, whose sites differ from each other and from other patches'.", "Some of these results are doubtful; see the notes after them."], "binding": {"value": {"quantity": "adsorption energy, which is negative where it binds. With its sign turned it's the barrier to desorption, if none lies in the way of adsorption", "eV": {"r²SCAN+rVV10": -1.15, "HSE06-D3(BJ)": -1.28, "optB88-vdW": -1.34, "rev-vdW-DF2": -0.99, "ωB97M-V": -1.24}, "agreement": "The slab's 5 methods with dispersion agree on the sign, and span 0.35 eV, or 30% of r²SCAN+rVV10's value."}, "relaxed_poses_above_the_lowest_in_r²SCAN+rVV10_eV": "0.00, 0.05, 0.06, 0.07, 0.13, 0.14, 0.28. These are the relaxations' own energies, before any search for a lower magnetic state.", "held_by": "no bond or hydrogen bond, going by distances", "shortest_distances_Å": {"its Ru to the face's H": 2.82}, "states": {"the surface alone": {"bonded_neighbours_Å": {"Al89": "O90 1.82, O81 1.85, O71 1.85, O56 1.88, O78 1.93", "H101": "O100 0.96"}, "bader_charges_e": {"Al89": 2.59, "H101": 0.61}, "gap_eV": {"r²SCAN+rVV10": 4.59, "HSE06-D3(BJ)": 5.68}, "band_edges_from_the_vacuum_eV": {"r²SCAN+rVV10": {"highest_filled": -6.72, "lowest_empty": -2.14}, "HSE06-D3(BJ)": {"highest_filled": -7.6, "lowest_empty": -1.92}}, "dipole_e_Å": -0.24}, "the free molecule": {"bonded_neighbours_Å": {"Ru112": "10 C at 2.18 to 2.19", "C132": "H141 1.09, H140 1.09, H139 1.09, C131 1.52"}, "bader_charges_e": {"Ru112": 0.66, "C132": 0.05}, "homo_lumo_gap_eV": {"r²SCAN+rVV10": 4.27, "HSE06-D3(BJ)": 5.01}}, "the bound molecule": {"bonded_neighbours_Å": {"Al89": "O90 1.80, O71 1.86, O81 1.87, O56 1.89, O78 1.93", "H101": "O100 0.97", "Ru112": "10 C at 2.17 to 2.20", "C132": "H141 1.09, H140 1.09, H139 1.10, C131 1.52"}, "bader_charges_e": {"Al89": 2.59, "H101": 0.61, "Ru112": 0.63, "C132": 0.02, "sum over the atoms from the gas": 0.03}, "gap_eV": {"r²SCAN+rVV10": 2.87, "HSE06-D3(BJ)": 3.81}, "dipole_e_Å": -0.14}}, "vibrations": {"method": "r²SCAN+rVV10, harmonic, with imaginary wavenumbers written as negative", "moving_atoms": "C14H19O2Ru", "zero_point_energy_less_the_reactants_eV": 0.03, "wavenumbers_per_cm": [3242, 3233, 3228, 3215, 3208, 3204, 3201, 3198, 3096, 3095, 3084, 3073, 3040, 3034, 3014, 3002, 2997, 2988, 2342, 1509, 1507, 1493, 1485, 1485, 1480, 1473, 1465, 1415, 1415, 1411, 1403, 1396, 1393, 1384, 1381, 1375, 1334, 1330, 1287, 1280, 1247, 1243, 1229, 1220, 1097, 1079, 1070, 1065, 1059, 1057, 1056, 1053, 1035, 1032, 1021, 989, 978, 933, 913, 907, 900, 885, 872, 862, 848, 836, 829, 825, 812, 803, 775, 733, 679, 666, 643, 621, 605, 600, 592, 512, 481, 466, 437, 425, 417, 395, 391, 377, 357, 334, 294, 282, 259, 250, 242, 197, 164, 151, 107, 101, 95, 70, 61, 51, 42, 37, 23, 12]}, "positions_Å": "O56 8.62 5.92 13.52; O71 8.88 6.77 15.94; O78 6.50 7.15 14.82; O81 6.04 4.72 14.92; Al89 7.65 5.63 15.12; O90 8.64 4.15 15.37; O100 7.60 1.61 16.36; H101 7.06 1.86 17.13; Ru112 5.42 2.57 19.32; C113 3.24 2.47 19.32; C114 3.66 3.49 18.40; C115 3.27 4.93 18.44; C116 1.81 5.16 18.04; C117 4.44 2.85 17.39; C118 4.50 1.45 17.68; C119 3.76 1.21 18.88; H120 2.63 2.62 20.20; H121 3.43 5.33 19.45; H122 3.93 5.49 17.77; H123 1.60 4.77 17.04; H124 1.55 6.22 18.04; H125 1.13 4.65 18.73; H126 4.91 3.35 16.56; H127 5.03 0.69 17.11; H128 3.61 0.25 19.35; C129 7.55 3.11 19.39; C130 6.78 4.08 20.11; C131 6.72 5.55 19.82; C132 7.00 5.90 18.36; C133 6.13 3.40 21.19; C134 6.49 2.02 21.14; C135 7.36 1.84 20.02; H136 8.22 3.29 18.56; H137 5.73 5.92 20.12; H138 7.44 6.07 20.46; H139 6.31 5.35 17.71; H140 8.02 5.63 18.09; H141 6.88 6.97 18.18; H142 5.48 3.86 21.92; H143 6.16 1.25 21.82; H144 7.83 0.91 19.72"}, "reactions": [{"sort": "exchange of its EtCp with the face's O–H", "equation": "O–H* + Ru(EtCp)₂ → O–Ru(EtCp)* + EtCpH", "reacting_bonds": {"where_the_path's_search_began": "at an OH bonded to two Al, with that group's own hydrogen", "bonds_to_form": ["H101–C129", "Ru112–O100"], "bonds_to_break": ["O100–H101"], "bonds_free_to_break_or_stay": ["Ru112–C129", "Ru112–C130", "Ru112–C133", "Ru112–C134", "Ru112–C135"]}, "outcome": "One saddle was found on the path.", "values": [{"quantity": "barrier, from the bound molecule to the highest saddle", "eV": {"r²SCAN+rVV10": 2.02, "HSE06-D3(BJ)": 2.23, "optB88-vdW": 1.88, "rev-vdW-DF2": 1.93, "ωB97M-V": 2.27}, "agreement": "The slab's 5 methods with dispersion span 0.39 eV, or 19% of r²SCAN+rVV10's value."}, {"quantity": "energy of the highest saddle, from the reactants apart", "eV": {"r²SCAN+rVV10": 0.87, "HSE06-D3(BJ)": 0.95, "optB88-vdW": 0.53, "rev-vdW-DF2": 0.94, "ωB97M-V": 1.03}, "agreement": "The slab's 5 methods with dispersion agree on the sign, and span 0.50 eV, or 57% of r²SCAN+rVV10's value."}, {"quantity": "reaction energy with all the products on the surface, from the reactants apart", "eV": {"r²SCAN+rVV10": 0.33, "HSE06-D3(BJ)": 0.5, "optB88-vdW": 0.0, "rev-vdW-DF2": 0.42, "ωB97M-V": 0.52}, "agreement": "The slab's 5 methods with dispersion span 0.52 eV, or 158% of r²SCAN+rVV10's value."}, {"quantity": "reaction energy with the by-product in the gas, from the reactants apart", "eV": {"r²SCAN+rVV10": 1.49, "HSE06-D3(BJ)": 1.44, "optB88-vdW": 1.25, "rev-vdW-DF2": 1.57, "ωB97M-V": 1.45}, "agreement": "The slab's 5 methods with dispersion agree on the sign, and span 0.32 eV, or 21% of r²SCAN+rVV10's value."}, {"quantity": "desorption energy of the by-product, which includes the surface's relaxation afterwards, with no barrier searched for", "eV": {"r²SCAN+rVV10": 1.17, "HSE06-D3(BJ)": 0.94, "optB88-vdW": 1.24, "rev-vdW-DF2": 1.15, "ωB97M-V": 0.93}, "agreement": "The slab's 5 methods with dispersion agree on the sign, and span 0.31 eV, or 26% of r²SCAN+rVV10's value."}], "states": [{"state": "the path's start", "is": "a minimum", "energy_eV": -0.94, "lengths_Å": {"H101–C129": 2.45, "Ru112–O100": 3.66, "O100–H101": 0.98, "Ru112–C129": 2.2, "Ru112–C130": 2.18, "Ru112–C133": 2.17, "Ru112–C134": 2.17, "Ru112–C135": 2.2}, "bonded_neighbours_Å": {"O100": "H101 0.98, Al84 1.82, Al75 1.87", "H101": "O100 0.98", "Ru112": "10 C at 2.17 to 2.20", "C129": "H136 1.08, C135 1.43, C130 1.43, Ru112 2.20", "C130": "C133 1.43, C129 1.43, C131 1.49, Ru112 2.18", "C133": "H142 1.08, C130 1.43, C134 1.43, Ru112 2.17", "C134": "H143 1.08, C135 1.43, C133 1.43, Ru112 2.17", "C135": "H144 1.08, C129 1.43, C134 1.43, Ru112 2.20"}, "bader_charges_e": {"O100": -1.52, "H101": 0.61, "Ru112": 0.62, "C129": -0.14, "C130": -0.1, "C133": -0.12, "C134": -0.11, "C135": -0.11, "sum over the atoms from the gas": 0.03}, "gap_eV": {"r²SCAN+rVV10": 2.76, "HSE06-D3(BJ)": 3.71}, "dipole_e_Å": -0.15}, {"state": "the saddle", "is": "a saddle", "energy_eV": 0.87, "lengths_Å": {"H101–C129": 1.12, "Ru112–O100": 3.01, "O100–H101": 1.93, "Ru112–C129": 2.43, "Ru112–C130": 2.23, "Ru112–C133": 2.19, "Ru112–C134": 2.19, "Ru112–C135": 2.21}, "angles_deg": {"O100–H101–C129": 159, "Ru112–C129–H101": 79, "H101–O100–Ru112": 55, "C129–Ru112–O100": 66, "C130–Ru112–O100": 89, "C133–Ru112–O100": 124, "C134–Ru112–O100": 123, "C135–Ru112–O100": 86}, "imaginary_wavenumber_per_cm": 122, "bonded_neighbours_Å": {"O100": "Al84 1.76, Al75 1.77", "H101": "C129 1.12", "Ru112": "10 C at 2.11 to 2.43", "C129": "H136 1.10, H101 1.12, C135 1.50, C130 1.50, Ru112 2.43", "C130": "C133 1.40, C131 1.49, C129 1.50, Ru112 2.23", "C133": "H142 1.08, C130 1.40, C134 1.44, Ru112 2.19", "C134": "H143 1.08, C135 1.40, C133 1.44, Ru112 2.19", "C135": "H144 1.08, C134 1.40, C129 1.50, Ru112 2.21"}, "bader_charges_e": {"O100": -1.65, "H101": 0.17, "Ru112": 0.78, "C129": -0.08, "C130": -0.1, "C133": -0.09, "C134": -0.09, "C135": -0.12}, "gap_eV": {"r²SCAN+rVV10": 2.4, "HSE06-D3(BJ)": 3.53}, "dipole_e_Å": 0.67, "other_bonds_since_the_reactants": "Al75–O79 parted"}, {"state": "the path's end", "is": "a minimum", "energy_eV": 0.33, "lengths_Å": {"H101–C129": 1.08, "Ru112–O100": 2.21, "O100–H101": 2.26, "Ru112–C129": 2.74, "Ru112–C130": 2.28, "Ru112–C133": 2.16, "Ru112–C134": 2.14, "Ru112–C135": 2.25}, "bonded_neighbours_Å": {"O100": "Al84 1.79, Al75 1.82, Ru112 2.21", "H101": "C129 1.08", "Ru112": "9 C at 2.14 to 2.28, O100 2.21", "C129": "H101 1.08, H136 1.10, C135 1.51, C130 1.51", "C130": "C133 1.41, C131 1.49, C129 1.51, Ru112 2.28", "C133": "H142 1.08, C130 1.41, C134 1.44, Ru112 2.16", "C134": "H143 1.08, C135 1.41, C133 1.44, Ru112 2.14", "C135": "H144 1.08, C134 1.41, C129 1.51, Ru112 2.25"}, "bader_charges_e": {"O100": -1.57, "H101": 0.06, "Ru112": 0.88, "C129": 0.07, "C130": -0.09, "C133": -0.11, "C134": -0.1, "C135": -0.12}, "gap_eV": {"r²SCAN+rVV10": 2.86, "HSE06-D3(BJ)": 3.97}, "dipole_e_Å": 0.42}, {"state": "the surface after the step", "is": "a minimum", "lengths_Å": {"Ru112–O100": 2.06}, "bonded_neighbours_Å": {"O100": "Al84 1.78, Al75 1.81, Ru112 2.06", "Ru112": "O100 2.06, O86 2.28, C118 2.08, C117 2.09, C114 2.10, C119 2.11, C113 2.14"}, "bader_charges_e": {"O100": -1.58, "Ru112": 0.81}, "gap_eV": {"r²SCAN+rVV10": 2.23, "HSE06-D3(BJ)": 3.56}, "band_edges_from_the_vacuum_eV": {"r²SCAN+rVV10": {"highest_filled": -4.63, "lowest_empty": -2.4}, "HSE06-D3(BJ)": {"highest_filled": -5.44, "lowest_empty": -1.87}}, "dipole_e_Å": -0.17, "other_bonds_since_the_reactants": "O86–Ru112 formed"}, {"state": "the leaving gas", "is": "a molecule of C₇H₁₀", "lengths_Å": {"H101–C129": 1.1}, "bonded_neighbours_Å": {"H101": "C129 1.10", "C129": "H136 1.10, H101 1.10, C135 1.50, C130 1.50", "C130": "C133 1.35, C131 1.49, C129 1.50", "C133": "H142 1.08, C130 1.35, C134 1.46", "C134": "H143 1.08, C135 1.35, C133 1.46", "C135": "H144 1.08, C134 1.35, C129 1.50"}, "bader_charges_e": {"H101": 0.02, "C129": 0.01, "C130": -0.04, "C133": -0.05, "C134": -0.04, "C135": -0.05}, "homo_lumo_gap_eV": {"r²SCAN+rVV10": 3.97, "HSE06-D3(BJ)": 4.78}}], "vibrations_at_its_top": {"method": "r²SCAN+rVV10, harmonic, with imaginary wavenumbers written as negative", "moving_atoms": "C14H21O3Ru", "zero_point_energy_less_the_reactants_eV": 0.01, "wavenumbers_per_cm": [3857, 3835, 3217, 3216, 3201, 3194, 3192, 3182, 3146, 3120, 3110, 3106, 3101, 3056, 3030, 3029, 3025, 3017, 2984, 2934, 2683, 1513, 1511, 1496, 1492, 1485, 1479, 1467, 1452, 1439, 1419, 1411, 1398, 1393, 1384, 1379, 1371, 1334, 1331, 1312, 1289, 1285, 1271, 1231, 1213, 1209, 1110, 1097, 1090, 1085, 1079, 1063, 1060, 1054, 1039, 1028, 995, 975, 968, 961, 941, 924, 921, 899, 892, 880, 865, 862, 838, 826, 797, 784, 778, 770, 766, 641, 632, 621, 610, 608, 600, 576, 567, 550, 486, 475, 426, 410, 404, 375, 359, 344, 327, 323, 282, 270, 245, 239, 234, 223, 215, 195, 186, 182, 176, 142, 119, 108, 103, 91, 91, 65, 46, 34, 29, 26, -158]}, "positions_Å": {"the saddle": "Al75 8.93 2.51 16.03; Al84 8.06 0.09 15.75; O100 7.54 1.56 16.57; H101 5.90 2.50 16.92; Ru112 6.42 2.12 19.31; C113 6.86 1.39 21.25; C114 6.90 0.24 20.38; C115 6.05 -0.98 20.48; C116 6.05 -1.83 19.21; C117 7.93 0.50 19.44; C118 8.55 1.76 19.72; C119 7.91 2.30 20.86; H120 6.18 1.52 22.08; H121 6.41 -1.58 21.32; H122 5.03 -0.68 20.74; H123 5.70 -1.26 18.35; H124 5.38 -2.69 19.33; H125 7.04 -2.20 18.98; H126 8.15 -0.13 18.59; H127 9.33 2.22 19.12; H128 8.13 3.25 21.33; C129 5.10 3.04 17.49; C130 4.38 2.10 18.42; C131 3.72 0.85 17.96; C132 2.39 1.11 17.25; C133 4.33 2.66 19.70; C134 5.14 3.84 19.73; C135 5.70 4.02 18.45; H136 4.47 3.48 16.70; H137 4.42 0.34 17.30; H138 3.56 0.18 18.81; H139 2.53 1.80 16.41; H140 1.66 1.56 17.91; H141 1.99 0.17 16.86; H142 3.80 2.25 20.55; H143 5.32 4.47 20.59; H144 6.36 4.83 18.17", "the surface after the step": "Al75 8.93 2.49 15.94; Al84 8.04 0.03 15.66; O86 5.11 1.93 14.57; O100 7.39 1.59 16.23; Ru112 5.50 2.21 16.80; C113 3.59 2.37 17.73; C114 4.47 1.52 18.49; C115 4.19 0.10 18.86; C116 5.42 -0.80 18.87; C117 5.61 2.31 18.89; C118 5.45 3.61 18.33; C119 4.19 3.65 17.62; H120 2.64 2.08 17.30; H121 3.74 0.11 19.86; H122 3.44 -0.31 18.19; H123 5.88 -0.85 17.88; H124 5.15 -1.81 19.16; H125 6.18 -0.44 19.57; H126 6.46 1.96 19.46; H127 6.15 4.43 18.41; H128 3.80 4.48 17.05"}}], "other_sorts_that_were_searched": [{"sort": "scission of its Ru–EtCp bond", "equation": "Ru(EtCp)₂ → Ru(EtCp)* + EtCp*", "outcome": "The potential ranked it behind those above, so DFT didn't follow it."}], "rates": {"about": "Rates are by transition-state theory, from each named method's energies on r²SCAN+rVV10's structures, with a value for each temperature. The spread is the range of the methods' logarithms. rev-vdW-DF2 and optB88-vdW are close kin, so their agreement shows little. Gases are ideal, with their translation, rigid rotation, symmetry number and spin. Calculated vibrations are r²SCAN+rVV10's harmonic ones, of the whole molecule and of the surface's light atoms that it engages. A small imaginary one counts as real, and any under 50 cm⁻¹ is raised to that. Every site is taken to cover 0.2 nm², to match the calculated one, to ignore its neighbours and to trap each molecule that strikes it while it's empty. Desorption follows from that by detailed balance. “At once” marks a constant over kT/h, about 10¹³ s⁻¹, where this theory fails and no spread is given. A reaction's rate is how fast an unreacted site is converted for good, if that were its only reaction. A product can fall back until its by-product leaves, or until a further step uses it up, which is assumed to take a second. Only the time that a site spends unreacted is counted, so a rate can exceed that step's. The rate includes the wait for a molecule, so it can't exceed the collisions, and methods that all reach that limit may still differ on the barrier. Tunnelling, other conformers and a weakly bound molecule's free gliding are left out, so the spread isn't the whole error. These are single steps on an ideal face, and not rates of growth.", "celsius": [150, 250, 350, 450], "gas_pressure_Pa": 10, "log10_collisions_with_a_site_per_second": [4.2, 4.1, 4.1, 4.1], "the_whole_molecule": {"vibrations": "calculated", "entropy_of_adsorption_J_per_mol_K_at_250_C_and_1_bar": -189, "desorption": {"log10_prefactor_per_second_at_250_C": 17.8, "arrhenius_activation_energy_eV_at_250_C": {"r²SCAN+rVV10": 1.03, "rev-vdW-DF2": 0.88, "optB88-vdW": 1.23, "HSE06-D3(BJ)": 1.16, "ωB97M-V": 1.13}, "log10_rate_constant_per_second": {"r²SCAN+rVV10": [5.5, 7.8, 9.4, 10.5], "rev-vdW-DF2": [7.3, 9.4, 10.7, 11.6], "optB88-vdW": [3.2, 6.0, 7.9, 9.2], "HSE06-D3(BJ)": [3.9, 6.6, 8.4, 9.6], "ωB97M-V": [4.3, 6.9, 8.7, 9.9], "spread": [4.1, 3.4, 2.8, 2.4]}}, "log10_share_of_sites_taken_if_it_did_not_react": {"r²SCAN+rVV10": [-1.3, -3.7, -5.3, -6.5], "rev-vdW-DF2": [-3.2, -5.2, -6.6, -7.6], "optB88-vdW": [0.0, -1.9, -3.8, -5.1], "HSE06-D3(BJ)": [-0.2, -2.5, -4.3, -5.6], "ωB97M-V": [-0.4, -2.8, -4.6, -5.8], "spread": [3.2, 3.3, 2.8, 2.5]}}, "reactions": [{"equation": "O–H* + Ru(EtCp)₂ → O–Ru(EtCp)* + EtCpH", "vibrations": "calculated", "over_its_transition_state_from_the_bound_molecule": {"log10_prefactor_per_second_at_250_C": 11.4, "arrhenius_activation_energy_eV_at_250_C": {"r²SCAN+rVV10": 1.97, "rev-vdW-DF2": 1.88, "optB88-vdW": 1.83, "HSE06-D3(BJ)": 2.19, "ωB97M-V": 2.22}, "log10_rate_constant_per_second": {"r²SCAN+rVV10": [-12.0, -7.5, -4.5, -2.3], "rev-vdW-DF2": [-11.0, -6.7, -3.8, -1.7], "optB88-vdW": [-10.4, -6.2, -3.4, -1.3], "HSE06-D3(BJ)": [-14.6, -9.6, -6.3, -3.8], "ωB97M-V": [-15.1, -10.0, -6.6, -4.1], "spread": [4.7, 3.8, 3.2, 2.8]}}, "log10_reverse_rate_constant_per_second": {"r²SCAN+rVV10": [7.5, 8.6, 9.4, 9.9], "rev-vdW-DF2": [7.7, 8.8, 9.5, 10.0], "optB88-vdW": [7.6, 8.7, 9.4, 10.0], "HSE06-D3(BJ)": [8.5, 9.4, 10.0, 10.5], "ωB97M-V": [7.8, 8.9, 9.6, 10.1], "spread": [1.0, 0.8, 0.6, 0.6]}, "desorption_of_its_by_product": {"log10_prefactor_per_second_at_250_C": 20.2, "arrhenius_activation_energy_eV_at_250_C": {"r²SCAN+rVV10": 1.03, "rev-vdW-DF2": 1.01, "optB88-vdW": 1.1, "HSE06-D3(BJ)": 0.8, "ωB97M-V": 0.79}, "log10_rate_constant_per_second": {"r²SCAN+rVV10": [8.0, 10.3, 11.9, 13.0], "rev-vdW-DF2": [8.2, 10.5, 12.0, 13.1], "optB88-vdW": [7.1, 9.6, 11.3, 12.5], "HSE06-D3(BJ)": [10.6, 12.5, "at once", "at once"], "ωB97M-V": [10.8, 12.6, "at once", "at once"], "spread": [3.7, 3.0, null, null]}}, "log10_chance_that_a_colliding_molecule_reacts_before_it_leaves": {"r²SCAN+rVV10": [-17.6, -15.4, -13.9, -12.9], "rev-vdW-DF2": [-18.5, -16.1, -14.5, -13.3], "optB88-vdW": [-14.1, -12.2, -11.2, -10.5], "HSE06-D3(BJ)": [-18.5, -16.2, -14.6, -13.5], "ωB97M-V": [-19.4, -16.9, -15.2, -14.0], "spread": [5.3, 4.7, 4.0, 3.5]}, "log10_rate_per_site_per_second": {"r²SCAN+rVV10": [-13.5, -11.3, -9.8, -8.8], "rev-vdW-DF2": [-14.3, -11.9, -10.4, -9.3], "optB88-vdW": [-11.0, -8.1, -7.1, -6.5], "HSE06-D3(BJ)": [-14.8, -12.1, -10.5, -9.4], "ωB97M-V": [-15.5, -12.8, -11.1, -9.9], "spread": [4.5, 4.7, 4.0, 3.4]}}]}, "notes_on_the_results": {"doubts": ["One of the face's protons moved to, or well towards, another atom under the bound molecule. The binding includes that, and no barrier to it was searched for."]}, "run_times": ["placing of the adsorbate's starts, by geometry alone: 5 s on 4 vCPUs (AMD EPYC).", "relaxations with a learned potential, and not DFT, 2 runs (144 atoms): 2 to 56 s each on one shared H100.", "anneals by molecular dynamics, and relaxations with a learned potential, and not DFT, 2 runs (127 to 144 atoms): 36 to 58 s each on one shared H100.", "search for poses with the learned potential PET-MAD-S 1.6.0 and D3 (144 atoms): 1,929 s on 16 vCPUs (AMD EPYC).", "r²SCAN+rVV10 relaxation, with the learned potential PET-MAD choosing the steps, 12 runs (111 to 144 atoms): 32 to 182 s each on 16 vCPUs (AMD EPYC).", "r²SCAN+rVV10 single point, with a search for lower electronic states, 9 runs (111 to 144 atoms): 37 to 161 s each on 16 vCPUs (AMD EPYC, Intel Xeon).", "r²SCAN+rVV10 relaxation of a molecule in the DFT code, with the learned potential PET-MAD choosing the steps, 2 runs (33 atoms): 48 to 336 s each on 16 vCPUs (AMD EPYC).", "r²SCAN+rVV10 single point of a molecule in the DFT code, with a search for lower electronic states (33 atoms): 36 s on 16 vCPUs (AMD EPYC).", "search for the step's paths with the learned potential PET-MAD and D3(BJ), 2 runs (144 atoms): 8,738 to 13,036 s each on 16 vCPUs (AMD EPYC).", "first guesses at the step's saddles with the learned potential PET-MAD and D3(BJ), 2 runs (144 atoms): 605 to 606 s each on 16 vCPUs (AMD EPYC).", "searches for saddles and their ends with a learned potential, and not DFT, 6 runs (144 atoms): 36 to 523 s each on one shared H100.", "turning groups about their bonds, with no energies, 2 runs: 2 s each on 4 vCPUs (AMD EPYC, Intel Xeon).", "checks of the proposed structures with the learned potential PET-MAD and D3(BJ), 2 runs (144 atoms): 289 to 416 s each on 8 vCPUs (AMD EPYC).", "r²SCAN+rVV10 search for saddles and their ends in the DFT code, with the learned potential PET-MAD choosing the steps (144 atoms): 1,520 s on 16 vCPUs (AMD EPYC).", "r²SCAN+rVV10 relaxation of a molecule in the DFT code, with the learned potential PET-MAD choosing the steps (17 atoms): 32 s on 8 vCPUs (AMD EPYC).", "r²SCAN+rVV10 single point of a molecule in the DFT code, with a search for lower electronic states (17 atoms): 53 s on 8 vCPUs (AMD EPYC).", "rev-vdW-DF2 single point of a molecule in the DFT code, with a search for lower electronic states (33 atoms): 32 s on 16 vCPUs (AMD EPYC).", "optB88-vdW single point of a molecule in the DFT code, with a search for lower electronic states (33 atoms): 22 s on 16 vCPUs (AMD EPYC).", "HSE06-D3(BJ) single point of a molecule in the DFT code, with a search for lower electronic states (33 atoms): 10 s on one H200.", "ωB97M-V single point of a molecule in the DFT code, with a search for lower electronic states (33 atoms): 20 s on one H200.", "rev-vdW-DF2 single point of a molecule in the DFT code, with a search for lower electronic states (17 atoms): 36 s on 8 vCPUs (AMD EPYC).", "optB88-vdW single point of a molecule in the DFT code, with a search for lower electronic states (17 atoms): 35 s on 8 vCPUs (AMD EPYC).", "HSE06-D3(BJ) single point of a molecule in the DFT code, with a search for lower electronic states (17 atoms): 50 s on 8 vCPUs (AMD EPYC).", "ωB97M-V single point of a molecule in the DFT code, with a search for lower electronic states (17 atoms): 117 s on 8 vCPUs (AMD EPYC).", "rev-vdW-DF2 single point, with a search for lower electronic states, 2 runs (111 to 144 atoms): 35 to 66 s each on 16 vCPUs (AMD EPYC).", "optB88-vdW single point, with a search for lower electronic states, 2 runs (111 to 144 atoms): 47 to 60 s each on 16 vCPUs (AMD EPYC).", "HSE06-D3(BJ) single point, with a search for lower electronic states (111 atoms): 17 s on one H200.", "ωB97M-V single point, with a search for lower electronic states, 2 runs (111 to 144 atoms): 26 to 28 s each on one H200.", "rev-vdW-DF2 single points on 4 structures in the DFT code, with a search for lower electronic states (144 atoms): 237 s on 16 vCPUs (AMD EPYC).", "optB88-vdW single points on 4 structures in the DFT code, with a search for lower electronic states (144 atoms): 251 s on 16 vCPUs (AMD EPYC).", "HSE06-D3(BJ) single points on 4 structures in the DFT code, with a search for lower electronic states (144 atoms): 60 s on one H100.", "ωB97M-V single points on 4 structures in the DFT code, with a search for lower electronic states (144 atoms): 158 s on one H100.", "r²SCAN+rVV10 force constants by finite differences in the DFT code, 15 runs (33 to 144 atoms): 174 to 1,749 s each on 16 vCPUs (AMD EPYC, Intel Xeon).", "HSE06-D3(BJ) single point, with a search for lower electronic states (144 atoms): 18 s on one H100.", "r²SCAN+rVV10 force constants by finite differences in the DFT code (17 atoms): 684 s on 8 vCPUs (AMD EPYC)."]}